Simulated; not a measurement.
{"formula": "BaAl2O(BO3)2", "space_group": "R32", "property": "point defect", "of": {"defect": "Si on B's site"}, "method": {"name": "HSE06 supercell at one k-point, with the atoms held where r²SCAN left them after a search in PBEsol, and corrected for its size", "program": "VASP 6.6.1, with our DFT code for the band gap and the permittivities, and pydefect 0.10.1 for the correction", "known_error": "Twenty donors' levels were 0.13 eV from measured ones on average, but the eight deeper than 0.1 eV were 0.3 off and the worst 1.2."}, "notes": ["Charges from +1 to −1 were calculated, in a supercell of 48 atoms whose images lie 10.0 Å apart. There, at one mean-value k-point, away from Γ, VASP relaxed ten defect structures with PBEsol, and then, with r²SCAN, the best at each charge that the defect held. A relaxation stops, often at its first step in the second functional, once it is predicted to gain under 4 meV more in the first or 8 meV in the second, and that gain is counted. One that runs out of steps may have up to 50 meV left. The size correction (after Kumagai and Oba) uses a static permittivity of 4.9 to 6.2 by axis.", "Only the nearest neighbours are listed, so longer bonds may be left out.", "The remaining notes are on the crystal's structure and ground state.", "The gap in r²SCAN is typically 20 to 30% too narrow, by our tests."], "caution": "Some of these results are doubtful; see the notes after them.", "values": {"host_band_gap_eV": 6.39, "stable_charges": [1, 0, -1], "transition_levels": [{"charges": "+1/0", "above_valence_band_eV": 3.3, "below_conduction_band_eV": 3.08}, {"charges": "0/-1", "above_valence_band_eV": 4.57, "below_conduction_band_eV": 1.82}]}, "structure": {"cell": {"a": 5.022, "c": 24.519}, "sites": [["Ba", "3a", 0, 0, 0], ["Al", "6c", 0, 0, 0.4315], ["B", "6c", 0, 0, 0.2632], ["O", "3b", 0, 0, 0.5], ["O", "18f", 0.0269, 0.5748, 0.9328]], "relaxed_in": "r²SCAN", "starting_structure": "a calculated one from the Materials Project"}, "ground_state": {"method": "r²SCAN", "program": "our DFT code", "energy_above_hull_meV_per_atom": 18, "magnetic_order": "none"}, "notes_on_the_results": {"notes": ["VASP then ran HSE06 on three of the defect's structures and on the perfect cell, with the atoms held. Those are the states that were stable in r²SCAN or might become so, and the hybrid hasn't tested any other charge. The valence-band top is the perfect cell's highest level, moved by r²SCAN's step from its k-point to the true top, and the gap of 6.4 eV is HSE06's by our DFT code.", "As the Fermi level rises through the gap, the defect's charge goes from +1 to 0, then −1. (+1/0) lies 3.30 eV above the valence-band top and 3.08 eV below the conduction-band bottom. (0/−1) lies 4.57 eV above the valence-band top and 1.82 eV below the conduction-band bottom.", "Counting from the valence-band top, the study from r²SCAN's energies, in the same gap, has (+1/0) at 3.21 eV; (0/−1) at 4.57 eV.", "At a charge of +1, it has 3 O at 1.56 Å, where B had 3 O at 1.37 Å. At a charge of 0, with one unpaired electron and 55% of the atoms' spin on one Si, it has 3 O at 1.63 Å, where B had 3 O at 1.37 Å, and lies 0.7 Å off the site. At a charge of −1, it has 3 O at 1.72 Å, where B had 3 O at 1.37 Å, and lies 0.9 Å off the site.", "HSE06 often makes so wide a gap too narrow, by a few tenths of an eV or, in the widest, by over 2 eV, so levels may lie further from one edge or both than is given, and one just inside the true gap may be missed."]}, "run_times": {"this_property": ["Our DFT code, r²SCAN single point (12 atoms, 64 k-points): 7 s on 4 vCPUs (AMD EPYC).", "Our DFT code, HSE06 single point with band energies (12 atoms, 32 k-points, bands at 1 k-point): 22 s on 16 vCPUs (AMD EPYC).", "Our DFT code, r²SCAN single point with band energies (12 atoms, 108 k-points, bands at 4 k-points): 10 s on 4 vCPUs (AMD EPYC).", "Our DFT code, r²SCAN DFPT Γ-point phonons, permittivity and Born charges with their ground state (12 atoms, 64 k-points, further k-points of its own for the field's response): 19 s on 16 vCPUs (AMD EPYC).", "pydefect, finite-size charge corrections, 11 runs: 2 to 3 s each on 4 vCPUs (AMD EPYC), summing to 28 s.", "Its runs, timed or not, include those on the perfect crystal, and the semilocal search for the defect's structures."]}}